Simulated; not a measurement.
{"material": "amorphous SiO₂/largely crystalline HfO₂ with an oxide layer of 75% Lu and 25% Ba", "family": "dipole layers between amorphous silica and largely crystalline hafnia", "design": {"dopant": "Lu", "codopant": "Ba", "share": 25}, "added_cations_1e14_per_cm2": {"Ba": 1.81, "Lu": 5.44}, "method": "Learned potentials made this structure. NEP89 quenched the two films, and PET-MAD relaxed them, and then, with every mass set to 25 u, melted the middle of the stack at 5000 K, held it at 3200 K for 4.5 ps, cooled it to 1400 K in 9 ps and then to 100 K, and relaxed it. r²SCAN at 500 eV (PAW, Γ point, dipole correction) then relaxed it for up to 12 steps, towards 0.12 eV/Å. Atoms tagged 0 stayed where the potentials put them, and those tagged 2 moved as one body. The undoped stacks' and crystalline oxides' values were calculated beforehand in the DFT code, with the same PAW files. A threshold shift is the vacuum step of a blank, which is the same stack with a layer of HfO₂, less this stack's.", "check_against_measurements": "This method missed its check: for six elements, differences between mean shifts were 0.32 V off, where 0.25 was allowed and predicting no change gives 0.44. That supports a large change's direction, and not its size. The other quantities are unchecked. No measured shift was compared for Ba. No measured shift was compared for Lu.", "limits": "There is no silicon channel, gate metal or fixed charge, and the layer was put at the interface by hand. The potentials have no explicit long-range electrostatics. PET-MAD's energies favour large dipoles more than r²SCAN's do, so it probably exaggerates differences between layers. The slab's free faces can set its gap. The melt's height is fixed by an assumed volume for each oxide, which the added thickness mostly repeats.", "note": "This is one small glass. Its step scatters from glass to glass by 0.6 to 1.2 V, depending on the layer, so only the mean of many is a prediction. A state's shares are as the DFT code divides it among the atoms, and another division would give other shares.", "zero_of_the_shifts": "The blank only adds HfO₂ to HfO₂, which should shift nothing, yet its vacuum step lies 0.26 ± 0.05 V from that of the stack with no layer, for an unknown cause. So the zero of these shifts is unsure by about that much, and those from the blank were mostly more negative than the measured ones.", "threshold_shift_of_all_cells_V": {"mean": -0.548, "standard_error": 0.073, "cells": 128, "mean_from_the_stack_with_no_layer": -0.284}, "r2SCAN": {"vacuum_step_hafnia_less_silica_eV": -0.708, "slab_gap_eV": 3.957, "highest_filled_state_shares": {"O": 0.91, "Si": 0.01, "Hf": 0.03, "Lu": 0.05, "Ba": 0.0}, "lowest_empty_state_shares": {"O": 0.39, "Si": 0.0, "Hf": 0.6, "Lu": 0.01, "Ba": 0.0}, "threshold_shift_V": -0.026, "largest_force_left_eV_per_angstrom": 0.093, "dopants": {"Ba": {"effective_coordination_number": 7.2, "oxygen_bond_angstrom": 2.789, "share_of_its_oxygens_on_Si": 0.61, "share_of_its_oxygens_on_Hf": 0.5}, "Lu": {"effective_coordination_number": 5.45, "oxygen_bond_angstrom": 2.204, "share_of_its_oxygens_on_Si": 0.59, "share_of_its_oxygens_on_Hf": 0.52}}, "Si_O_Si_bridges": 40, "oxygens_on_one_Si": 16, "O_O_bonds": 0}, "structure_from_the_learned_potentials": {"cell_angstrom": [10.5, 10.5, 29.0], "elements": "O O Si O O O O O O O Si O O O Si Si O O Si Si O O Si Si O O Si O Si Si O Si Si Si Si Si O Si Si O Si O Si O O O O O Si O O O O O O Si O O O O O O O Si O O Si O O O O O O Hf Hf Hf O O O Hf O O O O O Hf O O O Hf Hf Hf O O O Hf O O O O O Hf O O O O O O O Hf O O O O Hf O Hf O O Hf Hf O O O Hf O O O O O Hf O Hf Hf Hf Hf O Hf O O O Hf O Hf O Lu O Lu Lu O O O O Lu Ba O Lu Ba O Lu O O O", "tags": "1010001011010010111101101000001110001111111110101111000010000010000101112211222121112211111212222121121221212212111112122111222222211112111222211111111111111111111", "positions_angstrom": [[8.553, 8.804, 10.104], [10.096, 2.97, 6.138], [1.429, 10.395, 11.566], [10.276, 7.886, 8.261], [8.275, 9.634, 7.618], [0.673, 5.413, 7.38], [8.407, 5.233, 10.35], [6.567, 9.819, 5.473], [0.415, 5.988, 9.664], [0.376, 2.473, 14.656], [7.968, 6.648, 6.487], [6.658, 4.651, 16.488], [10.433, 0.871, 7.683], [6.603, 4.826, 8.479], [6.112, 6.194, 16.39], [10.237, 1.318, 6.128], [4.432, 4.59, 12.844], [8.417, 2.909, 15.566], [7.562, 9.361, 11.303], [1.646, 4.52, 11.533], [8.426, 7.992, 5.631], [4.062, 2.279, 11.203], [5.117, 3.391, 12.083], [3.906, 7.888, 8.037], [1.819, 6.021, 12.019], [9.047, 0.356, 5.504], [1.273, 0.52, 8.514], [5.052, 3.951, 6.658], [8.095, 9.594, 6.005], [8.754, 8.41, 8.57], [6.168, 3.919, 10.934], [5.062, 7.73, 10.815], [3.21, 2.657, 9.837], [2.573, 0.771, 5.974], [4.541, 2.48, 7.108], [5.128, 10.182, 6.138], [2.93, 10.116, 12.085], [9.438, 1.74, 15.216], [10.248, 9.926, 13.915], [1.03, 10.179, 14.9], [6.78, 5.121, 10.06], [4.418, 7.561, 12.245], [1.559, 2.225, 13.445], [2.607, 4.107, 10.267], [1.874, 3.708, 12.932], [2.347, 10.496, 7.409], [5.981, 9.077, 10.818], [4.578, 6.407, 7.888], [9.864, 4.694, 9.844], [0.086, 4.07, 11.154], [6.055, 6.506, 10.431], [7.346, 0.4, 11.602], [7.896, 7.128, 8.056], [5.435, 1.147, 6.82], [3.135, 2.264, 6.312], [9.962, 4.317, 7.1], [7.878, 8.464, 12.6], [4.354, 2.448, 8.715], [2.32, 7.533, 7.798], [6.473, 6.124, 6.13], [8.878, 5.3, 6.377], [1.109, 0.936, 5.293], [4.026, 8.176, 9.616], [0.96, 6.769, 8.274], [9.624, 3.639, 8.547], [4.681, 8.892, 7.023], [5.628, 5.337, 7.281], [1.936, 1.86, 9.228], [3.78, 10.468, 5.214], [9.151, 0.65, 14.006], [2.752, 1.57, 14.28], [1.103, 10.166, 9.932], [5.895, 5.578, 21.775], [7.15, 2.076, 23.357], [0.809, 8.052, 15.867], [6.269, 2.085, 19.607], [8.618, 5.58, 21.962], [5.896, 2.077, 21.774], [5.858, 0.327, 23.731], [3.747, 7.274, 17.772], [5.856, 7.333, 23.731], [9.878, 0.869, 16.509], [2.65, 8.394, 16.591], [3.414, 0.4, 16.468], [0.603, 3.829, 23.723], [9.734, 7.328, 22.25], [1.585, 6.306, 18.082], [4.868, 7.34, 20.142], [4.714, 3.678, 20.189], [3.609, 0.032, 18.436], [8.453, 10.423, 17.872], [7.152, 9.075, 23.357], [4.909, 9.024, 18.053], [3.37, 2.079, 21.971], [5.898, 9.074, 21.773], [9.732, 3.828, 22.249], [0.604, 0.328, 23.724], [4.498, 6.453, 16.001], [8.62, 9.078, 21.963], [10.109, 0.37, 19.846], [10.128, 7.324, 20.135], [4.482, 7.331, 22.261], [7.199, 0.317, 19.694], [8.299, 7.327, 23.78], [3.044, 3.829, 23.783], [6.073, 6.664, 17.984], [5.856, 3.831, 23.732], [2.575, 3.489, 16.694], [8.297, 3.828, 23.775], [1.895, 9.077, 23.356], [9.746, 3.837, 20.17], [0.602, 7.328, 23.724], [7.878, 8.687, 18.76], [7.79, 1.982, 18.106], [5.647, 5.475, 19.624], [4.827, 1.994, 18.188], [8.254, 3.841, 17.5], [0.646, 5.572, 21.767], [9.575, 5.333, 17.939], [1.896, 5.576, 23.355], [7.151, 5.578, 23.356], [2.113, 1.511, 18.635], [0.34, 6.214, 15.302], [2.382, 9.106, 19.187], [9.733, 0.329, 22.251], [3.368, 9.081, 21.971], [3.044, 0.329, 23.786], [3.368, 5.58, 21.969], [0.643, 2.076, 21.769], [8.299, 0.327, 23.778], [4.484, 0.329, 22.262], [10.461, 2.986, 17.672], [0.319, 5.535, 19.558], [0.461, 9.034, 19.475], [6.187, 9.034, 19.643], [4.484, 3.831, 22.26], [2.086, 7.899, 14.207], [3.338, 3.413, 18.552], [3.989, 5.306, 18.46], [0.645, 9.074, 21.769], [8.616, 2.078, 21.962], [1.897, 2.078, 23.355], [3.042, 7.329, 23.784], [0.4, 2.303, 19.523], [9.594, 8.63, 14.639], [3.193, 9.751, 14.507], [1.037, 1.401, 12.143], [3.374, 6.331, 13.473], [0.844, 4.791, 16.673], [5.313, 9.994, 14.015], [10.374, 9.021, 17.584], [1.736, 3.927, 19.645], [0.255, 9.528, 12.395], [5.222, 0.402, 12.086], [9.887, 6.749, 12.787], [4.725, 0.293, 20.134], [7.197, 8.996, 14.635], [5.66, 1.958, 15.549], [5.75, 2.264, 13.021], [1.608, 1.508, 16.352], [7.313, 10.3, 16.325], [7.066, 4.083, 19.223], [6.971, 7.104, 15.403]]}, "structure_after_r2SCAN": {"cell_angstrom": [10.5, 10.5, 29.0], "elements": "O O Si O O O O O O O Si O O O Si Si O O Si Si O O Si Si O O Si O Si Si O Si Si Si Si Si O Si Si O Si O Si O O O O O Si O O O O O O Si O O O O O O O Si O O Si O O O O O O Hf Hf Hf O O O Hf O O O O O Hf O O O Hf Hf Hf O O O Hf O O O O O Hf O O O O O O O Hf O O O O Hf O Hf O O Hf Hf O O O Hf O O O O O Hf O Hf Hf Hf Hf O Hf O O O Hf O Hf O Lu O Lu Lu O O O O Lu Ba O Lu Ba O Lu O O O", "tags": "1010001011010010111101101000001110001111111110101111000010000010000101112211222121112211111212222121121221212212111112122111222222211112111222211111111111111111111", "positions_angstrom": [[8.595, 8.798, 10.092], [10.096, 2.97, 6.138], [1.456, 10.276, 11.471], [10.276, 7.886, 8.261], [8.275, 9.634, 7.618], [0.673, 5.413, 7.38], [8.416, 5.217, 10.354], [6.567, 9.819, 5.473], [0.407, 5.983, 9.664], [0.439, 2.331, 14.51], [7.968, 6.648, 6.487], [6.692, 4.407, 16.264], [10.433, 0.871, 7.683], [6.603, 4.826, 8.479], [6.125, 5.935, 16.136], [10.237, 1.318, 6.128], [4.482, 4.537, 12.78], [8.488, 2.745, 15.372], [7.585, 9.35, 11.256], [1.676, 4.463, 11.481], [8.426, 7.992, 5.631], [4.059, 2.256, 11.176], [5.154, 3.336, 12.027], [3.906, 7.888, 8.037], [1.849, 5.944, 11.998], [9.047, 0.356, 5.504], [1.273, 0.52, 8.514], [5.052, 3.951, 6.658], [8.095, 9.594, 6.005], [8.754, 8.41, 8.57], [6.194, 3.858, 10.877], [5.07, 7.697, 10.821], [3.206, 2.642, 9.821], [2.573, 0.771, 5.974], [4.541, 2.48, 7.108], [5.128, 10.182, 6.138], [2.971, 10.021, 11.945], [9.506, 1.573, 15.041], [10.289, 9.755, 13.793], [1.083, 10.037, 14.751], [6.792, 5.096, 10.055], [4.448, 7.512, 12.261], [1.618, 2.096, 13.302], [2.628, 4.109, 10.192], [1.95, 3.581, 12.819], [2.347, 10.496, 7.409], [6.011, 9.026, 10.783], [4.578, 6.407, 7.888], [9.87, 4.678, 9.837], [0.113, 4.021, 11.114], [6.056, 6.467, 10.439], [7.37, 0.395, 11.492], [7.896, 7.128, 8.056], [5.435, 1.147, 6.82], [3.135, 2.264, 6.312], [9.962, 4.317, 7.1], [7.916, 8.438, 12.528], [4.354, 2.448, 8.715], [2.32, 7.533, 7.798], [6.473, 6.124, 6.13], [8.878, 5.3, 6.377], [1.109, 0.936, 5.293], [4.034, 8.145, 9.622], [0.96, 6.769, 8.274], [9.624, 3.639, 8.547], [4.681, 8.892, 7.023], [5.628, 5.337, 7.281], [1.929, 1.846, 9.231], [3.78, 10.468, 5.214], [9.216, 0.495, 13.833], [2.813, 1.412, 14.102], [1.123, 10.084, 9.851], [6.015, 5.334, 21.536], [7.27, 1.832, 23.118], [0.894, 7.861, 15.693], [6.362, 1.853, 19.378], [8.738, 5.337, 21.723], [6.015, 1.833, 21.535], [5.978, 0.084, 23.492], [3.795, 7.058, 17.598], [5.976, 7.089, 23.492], [9.926, 0.679, 16.322], [2.743, 8.19, 16.4], [3.48, 0.196, 16.266], [0.723, 3.585, 23.484], [9.854, 7.085, 22.01], [1.669, 6.072, 17.842], [4.953, 7.108, 19.9], [4.816, 3.44, 19.956], [3.696, -0.209, 18.205], [8.556, 10.198, 17.69], [7.272, 8.831, 23.118], [4.996, 8.796, 17.818], [3.49, 1.836, 21.732], [6.018, 8.83, 21.534], [9.852, 3.585, 22.01], [0.724, 0.084, 23.485], [4.505, 6.191, 15.763], [8.74, 8.834, 21.724], [10.202, 0.131, 19.635], [10.242, 7.081, 19.904], [4.602, 7.088, 22.022], [7.297, 0.079, 19.465], [8.419, 7.083, 23.54], [3.164, 3.585, 23.544], [6.096, 6.424, 17.721], [5.976, 3.587, 23.493], [2.663, 3.265, 16.501], [8.417, 3.585, 23.536], [2.014, 8.834, 23.117], [9.83, 3.608, 19.931], [0.722, 7.085, 23.485], [7.962, 8.43, 18.536], [7.89, 1.771, 17.912], [5.72, 5.243, 19.379], [4.904, 1.748, 17.983], [8.327, 3.632, 17.293], [0.766, 5.329, 21.528], [9.67, 5.105, 17.689], [2.016, 5.333, 23.116], [7.271, 5.335, 23.117], [2.197, 1.266, 18.446], [0.482, 6.021, 15.069], [2.494, 8.823, 18.969], [9.853, 0.086, 22.012], [3.487, 8.837, 21.732], [3.163, 0.086, 23.547], [3.488, 5.336, 21.73], [0.762, 1.833, 21.53], [8.419, 0.084, 23.539], [4.604, 0.086, 22.023], [10.566, 2.763, 17.46], [0.412, 5.294, 19.316], [0.578, 8.798, 19.278], [6.274, 8.805, 19.406], [4.604, 3.587, 22.02], [2.094, 7.825, 14.021], [3.416, 3.178, 18.342], [4.055, 5.068, 18.247], [0.764, 8.83, 21.53], [8.736, 1.834, 21.723], [2.017, 1.834, 23.116], [3.162, 7.085, 23.545], [0.486, 2.071, 19.302], [9.639, 8.466, 14.533], [3.258, 9.624, 14.308], [1.051, 1.282, 12.018], [3.412, 6.218, 13.482], [0.928, 4.562, 16.422], [5.382, 9.912, 13.873], [10.469, 8.844, 17.403], [1.826, 3.689, 19.444], [0.3, 9.378, 12.273], [5.254, 0.375, 11.979], [9.869, 6.628, 12.656], [4.824, 0.049, 19.902], [7.186, 8.809, 14.524], [5.74, 1.771, 15.42], [5.806, 2.206, 12.936], [1.664, 1.304, 16.182], [7.365, 10.114, 16.18], [7.148, 3.873, 18.994], [6.984, 6.849, 15.15]]}, "run_times": ["melt and quench of 2 cells with the learned potential PET-MAD, 64 runs (163 atoms): 1,997 to 6,034 s each on 4 vCPUs (AMD EPYC, Intel Xeon).", "r²SCAN relaxation, 128 runs (163 atoms): 150 to 2,032 s each on 16 vCPUs (AMD EPYC, Intel Xeon).", "HSE06 single point, 4 runs (163 atoms): 460 to 1,134 s each on 16 vCPUs (AMD EPYC, Intel Xeon)."]}